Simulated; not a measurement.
{"formula": "K2NaMoO4", "space_group": "I-4", "property": "altermagnetism and spin splitting", "method": {"name": "r²SCAN+U (U = 2.7 eV on Mo)", "program": "dft", "known_error": "Its classing of a given order agreed with a second analysis for all 137 antiferromagnets in our tests, so it is as sure as the calculated order and structure."}, "notes": ["In the calculated order, spins are opposed in half of the Mo–Mo pairs at 5.71 Å and in all at 6.08 Å. The real crystal's pattern can be another.", "The remaining notes are on the crystal's structure and ground state.", "The gap in r²SCAN+U may be too narrow, but a U on Mo or W can also open a gap in a crystal that is really a metal.", "r²SCAN+U can choose the wrong magnetic order, or give one to a crystal that really has none.", "A U can give moments to a compound with one d electron that really has none, as it does the metal SrVO₃, and VO₂, whose ions really pair."], "values": {"is_altermagnet": false, "largest_spin_moment_within_a_sphere_μB": 0.4}, "structure": {"cell": {"a": 6.081, "c": 7.517}, "sites": [["K", "2a", 0, 0, 0], ["K", "2c", 0, 0.5, 0.25], ["Na", "2b", 0, 0, 0.5], ["Mo", "2d", 0, 0.5, 0.75], ["O", "8g", 0.1645, 0.287, 0.6388]], "relaxed_in": "r²SCAN+U (U = 2.7 eV on Mo)", "starting_structure": "a calculated one from the Alexandria database"}, "ground_state": {"method": "r²SCAN+U", "program": "dft", "energy_above_hull_meV_per_atom": 32, "magnetic_order": "antiferromagnetic"}, "notes_on_the_results": {"notes": ["It isn't an altermagnet, since a translation takes one spin's atoms to the other's, which makes the two spins' bands the same at every k-point. None of the orders that were searched is one."]}}